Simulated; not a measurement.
{"formula": "Y5NiCu4", "space_group": "P4/mmm", "property": "Bader charges", "method": {"name": "r²SCAN, with Bader's analysis of the density", "program": "our DFT code", "known_error": "In our tests on over 100 crystals, our DFT code's and VASP's mean charges of an element differed by 0.01 e in the median, and by about 0.3 e at most, in perchlorates, where our DFT code's match a calculation with all the electrons."}, "notes": ["A Bader charge is not an oxidation state: in a salt it's usually smaller, and in an alloy it also counts how the atoms share the space.", "Our own script averages the atoms' charges, and gives any maximum of the density on a bond between two like atoms of a non-metal or metalloid to those atoms.", "Electrons between the atoms, as in an electride, count as an atom's unless the density has a maximum there."], "values": {"mean_charges_e": {"Y": 1.5, "Ni": -1.6, "Cu": -1.48}, "mean_basin_volumes_Å3": {"Y": 16.5, "Ni": 23.8, "Cu": 24.5}}, "structure": {"cell": {"a": 3.439, "c": 17.271}, "sites": [["Y", "1a", 0, 0, 0], ["Y", "2g", 0, 0, 0.2019], ["Y", "2g", 0, 0, 0.4044], ["Ni", "1d", 0.5, 0.5, 0.5], ["Cu", "2h", 0.5, 0.5, 0.1002], ["Cu", "2h", 0.5, 0.5, 0.303]], "relaxed_in": "r²SCAN", "starting_structure": "a calculated one from the Alexandria database"}, "ground_state": {"method": "r²SCAN", "program": "our DFT code", "energy_above_hull_meV_per_atom": 36, "magnetic_order": "none"}, "run_times": {"this_property": ["Our DFT code, r²SCAN single point with Bader charges (10 atoms, 392 k-points): 51 s on 4 vCPUs (Intel Xeon)."]}}